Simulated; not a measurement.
{"formula": "ZnSiN2", "space_group": "Pna2_1", "property": "relaxed structure and ground state", "method": {"name": "r²SCAN-L", "program": "VASP 6.6.1", "in_general": "The crystal is relaxed with density functional theory in VASP, a plane-wave PAW code, using r²SCAN-L, a meta-GGA functional that takes the density's Laplacian in place of the orbitals' kinetic energy, with spin. DFT starts from a learned potential's guess (PET-MAD or PET-OMat) where that lies near the starting structure, and from the starting structure too where the guess goes far. A few collinear magnetic orders are tried wherever a moment survives, and the relaxation keeps the starting symmetry unless such an order lowers it. All this is at 0 K, for perfectly ordered crystals, without zero-point energy, spin–orbit coupling, a Hubbard U or long-range dispersion forces. VASP gives the energies, forces and stresses, and our own optimiser moves the atoms and the cell, with the stress corrected for the finite cutoff. With moments it converges badly in VASP at these settings. In our tests on 16 small magnets a tenth of its runs failed, and only four crystals had a result after four or more hours on 16 CPUs. Four elements that it doesn't take here converged in it to energies that seem too low by over 0.1 eV per atom, and a compound could do the same.", "caveats": ["In our tests this functional took one or more elements, which it isn't run on, to energies that seem too low by over 0.1 eV per atom. A compound could do the same."]}, "values": {"volume_Å3_per_atom": 10.32, "density_g_per_cm3": 4.88, "formation_energy_eV_per_atom": -0.858, "band_gap_eV": 3.52, "least_direct_gap_eV": 3.81, "magnetic_order": "none"}, "structure": {"cell": {"a": 5.237, "b": 6.265, "c": 5.034}, "sites": [["Zn", "4a", 0.0836, 0.1246, 0], ["Si", "4a", 0.0723, 0.6251, 0.0007], ["N", "4a", 0.0549, 0.5982, 0.3456], ["N", "4a", 0.1082, 0.1524, 0.4057]], "relaxed_in": "r²SCAN-L", "starting_structure": "a calculated one from the Materials Project", "before_relaxation": {"space_group": "Pna2_1", "cell": {"a": 5.239, "b": 6.252, "c": 5.025}, "sites": [["Zn", "4a", 0.0835, 0.1244, 0], ["Si", "4a", 0.0727, 0.6251, 0.0006], ["N", "4a", 0.0557, 0.5985, 0.3462], ["N", "4a", 0.108, 0.1522, 0.4054]]}}, "notes_on_the_results": {"notes": ["Relaxed ZnSiN₂: space group Pna2_1, 16 atoms in the primitive cell, 10.32 Å³ per atom, 4.88 g/cm³", "Neighbours: Zn has 4 N (1 at 2.04, 2 at 2.05 and 1 at 2.06 Å) [ZnN₄ tetrahedron, angles 105 to 117°]. Si has 4 N (1 at 1.73 and 3 at 1.75 Å) [SiN₄ tetrahedron]. N1 has 2 Si at 1.73 and 1.75 Å (123° apart) and 2 Zn at 2.04 and 2.05 Å. N2 has 2 Si at 1.75 Å (121° apart) and 2 Zn at 2.05 and 2.06 Å. The shortest Zn–Si distance is 3.00 Å, Si–Si 3.05 Å and Zn–Zn 3.05 Å.", "Formation energy: −0.858 eV per atom, from hcp Zn (space group P6_3/mmc), Si (space group Fd-3m) and N₂ molecules.", "Magnetism: no moments survive from a start with parallel spins.", "Band gap (r²SCAN-L): 3.52 eV, indirect, from the zone-boundary point k = (0, 0.5, 0.5) to Γ. The least direct gap is 3.81 eV, at Γ. Here k is in the reciprocal axes of the conventional cell."]}, "run_times": {"this_calculation": ["VASP, r²SCAN-L single point, 2 runs (16 atoms): 3.0 min (36 k-points, spin-polarised, light settings) and 3.8 min (120 k-points) on 4 vCPUs (AMD EPYC).", "The learned potential PET-OMat, finite-difference Hessian to precondition DFT's relaxation (16 atoms): 5 s on 4 vCPUs (AMD EPYC).", "VASP, r²SCAN-L relaxation (16 atoms, 36 k-points, 3 steps): 2.4 min on 16 vCPUs (AMD EPYC).", "VASP, r²SCAN-L single point with band energies (16 atoms, 72 k-points, bands at 146 k-points): 5.2 min on 16 vCPUs (Intel Xeon).", "Together these used 2.5 vCPU-hours."]}}